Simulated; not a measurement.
{"formula": "Li3Sr2MoO6", "space_group": "C2/m", "property": "altermagnetism and spin splitting", "method": {"name": "r²SCAN+U (U = 2.7 eV on Mo)", "program": "dft", "known_error": "Its classing of a given order agreed with a second analysis for all 137 antiferromagnets in our tests, so it is as sure as the calculated order and structure."}, "notes": ["These values belong to the calculated collinear order, which may well not be the real one, and another order would have others.", "The remaining notes are on the crystal's structure and ground state.", "The gap in r²SCAN+U may be too narrow, but a U on Mo or W can also open a gap in a crystal that is really a metal.", "r²SCAN+U can choose the wrong magnetic order, or give one to a crystal that really has none.", "A U can give moments to a compound with one d electron that really has none, as it does the metal SrVO₃, and VO₂, whose ions really pair."], "caution": "The crystal's structure or ground state is in some doubt; see the notes after the results.", "values": {"is_altermagnet": false, "largest_spin_moment_within_a_sphere_μB": 0.55}, "structure": {"cell": {"a": 5.714, "b": 10.746, "c": 5.203, "beta": 109.07}, "sites": [["Li", "2a", 0, 0, 0], ["Li", "4g", 0, 0.3916, 0], ["Sr", "4h", 0, 0.1718, 0.5], ["Mo", "2d", 0, 0.5, 0.5], ["O", "4i", 0.2732, 0, 0.7302], ["O", "8j", 0.2029, 0.3706, 0.7436]], "relaxed_in": "r²SCAN+U (U = 2.7 eV on Mo)", "starting_structure": "a guess, made by putting other elements into a known structure and scaling its cell"}, "ground_state": {"method": "r²SCAN+U", "program": "dft", "energy_above_hull_meV_per_atom": 95, "magnetic_order": "antiferromagnetic"}, "notes_on_the_results": {"notes": ["In the calculated order, spins are opposed in all of the Mo–Mo pairs at 5.20 Å and in all at 5.71 Å. The real crystal's pattern can be another.", "It isn't an altermagnet, since a translation takes one spin's atoms to the other's, which makes the two spins' bands the same at every k-point. None of the orders that were searched is one.", "The remaining notes are on the crystal's structure and ground state.", "The crystal's relaxation moved far from the starting structure."]}}